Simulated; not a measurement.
{"formula": "CsAgCl2", "space_group": "P4/nmm", "property": "Raman spectrum", "method": {"name": "harmonic modes at Γ, from force constants by displacements in r²SCAN+rVV10, and Born charges and Raman tensors by perturbation theory in r²SCAN, with Placzek's formula for a powder's areas at 532 nm and 300 K, off resonance", "program": "The DFT code, with our own scripts for the modes, their symmetries and their areas", "known_error": "In our tests on 40 insulators, half of 110 measured Raman lines were met within 1.4%, and nine in ten within 7%; the line of largest area was the one that is measured strongest in 8 of 10 crystals (whose spectra we took from memory), and no efficiency was set against a measured one."}, "notes": ["Strongest means of largest area. Widths aren't calculated, and a narrow line may stand taller.", "Only a few kinds of bond are examined in naming a mode's motion, so it may also stretch others.", "The remaining notes are on the crystal's structure and ground state.", "r²SCAN+rVV10 puts Cu's and Ag's filled d levels too high, so such a compound's gap is typically 1 to 2 eV too narrow, and can close."], "structure": {"origin_choice": 2, "cell": {"a": 5.001, "c": 9.742}, "sites": [["Cs", "2c", 0.25, 0.25, 0.2917], ["Ag", "2c", 0.25, 0.25, 0.8976], ["Cl", "2a", 0.75, 0.25, 0], ["Cl", "2c", 0.25, 0.25, 0.6408]], "relaxed_in": "r²SCAN+rVV10", "starting_structure": "a calculated one from the Materials Project"}, "values": {"lines_allowed_by_symmetry": 8, "strongest_line_cm-1": 76, "strongest_line_percent_of_area": 52, "strongest_line_efficiency_1e-9_per_cm_per_sr": 170, "total_efficiency_1e-9_per_cm_per_sr": 320, "lines": [{"frequency_cm-1": 31, "symmetry": "Eg", "area_percent_of_strongest": null, "kinetic_energy_and_motion": "Cs 79%, Cl 19%"}, {"frequency_cm-1": 54, "symmetry": "Eg", "area_percent_of_strongest": 18, "kinetic_energy_and_motion": "Ag 92%"}, {"frequency_cm-1": 60, "symmetry": "A1g", "area_percent_of_strongest": 7, "kinetic_energy_and_motion": "Cs 64%, Ag 31%"}, {"frequency_cm-1": 76, "symmetry": "B1g", "area_percent_of_strongest": 100, "kinetic_energy_and_motion": "Cl 100%"}, {"frequency_cm-1": 82, "symmetry": "A1g", "area_percent_of_strongest": 35, "kinetic_energy_and_motion": "Ag 54%, Cs 36%"}, {"frequency_cm-1": 85, "symmetry": "Eg", "area_percent_of_strongest": 9, "kinetic_energy_and_motion": "Cl 78%, Cs 20%"}, {"frequency_cm-1": 216, "symmetry": "Eg", "area_percent_of_strongest": 6, "kinetic_energy_and_motion": "Cl 94%; stretches Ag–Cl"}, {"frequency_cm-1": 231, "symmetry": "A1g", "area_percent_of_strongest": 17, "kinetic_energy_and_motion": "Cl 85%; stretches Ag–Cl"}], "optical_modes_by_where_symmetry_allows_them": {"Raman": "3A1g + B1g + 4Eg", "infrared": "3A2u + 3Eu"}, "mean_electronic_permittivity": 3.05}, "ground_state": {"method": "r²SCAN+rVV10", "program": "dft", "energy_above_hull_meV_per_atom": 0, "magnetic_order": "none"}, "notes_on_the_results": {"notes": ["Its lines under 50 cm⁻¹ aren't counted among the strongest, in the shares or in the efficiencies. They lie close to the laser's own line, and their areas go nearly as the inverse square of an unsure frequency. As calculated, and in percent of the strongest line above 50 cm⁻¹, the area is under 1 at 31 cm⁻¹.", "In the vibration at 76 cm⁻¹, with the largest move of an atom taken as 0.1 Å, the first-order changes of length include −0.04 to +0.04 Å for Ag–Cl (2.50 to 2.69 Å long, and changing most at 2.69) and −0.08 to +0.08 Å for Cs–Cl (3.40 to 3.79 Å long, and changing most at 3.79).", "For the three strongest lines above 50 cm⁻¹, the sites with at least 15% of the kinetic energy are: Cl1 (100%) in the B1g line at 76 cm⁻¹; Ag (54%) and Cs (36%) in the A1g line at 82 cm⁻¹; Ag (92%) in the Eg line at 54 cm⁻¹. An element's sites are numbered in the structure's order.", "A separate calculation of its harmonic spectrum, by frozen waves, found no imaginary mode at its own wavevectors."]}, "run_times": {"this_property": ["r²SCAN+rVV10 finite-difference Γ-point phonons with their ground state (8 atoms, 75 k-points): 19 s on 16 vCPUs (AMD EPYC).", "r²SCAN DFPT permittivity and Born charges with their ground state (8 atoms, 75 k-points, further k-points of its own for the field's response): 10 s on 16 vCPUs (AMD EPYC).", "r²SCAN DFPT Raman tensors and χ⁽²⁾ with their ground state (8 atoms, 18 k-points, 75-point k-mesh for the density and further k-points of its own for the field's response): 36 s on 16 vCPUs (Intel Xeon).", "Together these used 17 vCPU-minutes."]}}